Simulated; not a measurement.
{"formula": "SrAg4Sn2", "space_group": "P4_2/mnm", "property": "relaxed structure and formation energy", "method": {"name": "r²SCAN", "program": "dft", "known_error": "On alloys and other crystals with few anions or none in our tests, it missed measured formation enthalpies by 0.05 eV per atom and volumes by 1.5% on average. Its competing phases and elements may have used any of our builds. Put on one zero, their energies agreed within 0.13 meV per atom in nine of ten, but about one magnetic run in fifty ended in another state."}, "notes": ["A learned potential took the relaxation's first steps, and DFT finished it. No distortion of lower symmetry was looked for, except any that an order of spins or orbitals brings, so the crystal may be unstable against one.", "The values with spin–orbit coupling rest on a further run, with no atom moved. All the others leave it out.", "The hull is built from a list of measured and predicted phases of these elements, in the same method. Most of those were relaxed by a learned potential and then loosely by DFT, which in a few left the potential's cell as it was.", "In our tests the cohesive energies of 22 transition metals missed by 0.4 eV per atom on average, and a compound carries its elements' errors in proportion.", "The states at the Fermi level are averaged over about 0.1 eV.", "The formation energy is relative to fcc Sr (ferromagnetic in r²SCAN, unlike the real metal; the moments lower that metal by about 8 meV per Sr atom), fcc Ag and grey Sn.", "Our list of phases has no other structure of this formula, so none was compared.", "r²SCAN puts grey tin, the reference for Sn, about 0.1 eV per atom too far below white tin, the metal (against the real difference in Mehl et al., arXiv:2010.07168). So a metal's formation energy can be about 0.1 eV too high for each Sn atom, as our fit to measured intermetallics also finds, with a wide scatter. That changes its energy above the hull only where elemental Sn is a competing phase."], "structure": {"cell": {"a": 8.389, "c": 4.532}, "sites": [["Sr", "2a", 0, 0, 0], ["Ag", "8i", 0.1482, 0.5921, 0], ["Sn", "4f", 0.2838, 0.2838, 0]], "relaxed_in": "r²SCAN", "before_relaxation": {"source": "a calculated one from the Alexandria database", "space_group": "P4_2/mnm", "cell": {"a": 8.498, "c": 4.538}, "sites": [["Sr", "2a", 0, 0, 0], ["Ag", "8i", 0.15, 0.5908, 0], ["Sn", "4f", 0.2832, 0.2832, 0]]}}, "values": {"formation_energy_eV_per_atom": -0.201, "energy_above_hull_meV_per_atom": 71, "cohesive_energy_eV_per_atom": 3.03, "band_gap_eV": 0.0, "states_at_fermi_level_per_eV_per_atom": 0.49, "unenhanced_sommerfeld_coefficient_mJ_per_K2_per_mol_of_atoms": 1.15, "density_g_per_cm3": 7.88, "volume_Å3_per_atom": 22.78, "magnetic_order": "none", "formation_energy_with_spin_orbit_eV_per_atom": -0.201, "band_gap_with_spin_orbit_eV": 0.0, "states_at_fermi_level_with_spin_orbit_per_eV_per_atom": 0.49, "dimensions_of_bonding": 3, "is_polar": false, "nearest_neighbours_Å": {"Ag–Sn": 2.83, "Sr–Sn": 3.37}, "neighbours": {"Sr": "6 Sn (2 at 3.37 and 4 at 3.42 Å) and 12 Ag (4 at 3.64 and 8 at 3.80 Å)", "Ag": "3 Sn (1 at 2.83 and 2 at 2.84 Å), 6 Ag (1 at 2.93, 4 at 3.07 and 1 at 3.08 Å) and 3 Sr (1 at 3.64 and 2 at 3.80 Å) [1 more Sn at 3.77 Å]", "Sn": "6 Ag (2 at 2.83 and 4 at 2.84 Å) and 3 Sr (1 at 3.37 and 2 at 3.42 Å)"}, "lowest_mixture_of_other_formulas": [{"formula": "SrAg2Sn2", "space_group": "I4/mmm", "share_of_atoms": 0.714, "formation_energy_eV_per_atom": -0.381, "structure_is_from": "the Materials Project"}, {"formula": "Ag", "share_of_atoms": 0.286}], "energy_above_that_mixture_meV_per_atom": 71}, "notes_on_the_results": {"notes": ["No lower state came from starting with parallel or opposed spins."]}, "run_times": {"relaxation_and_ground_state": ["The learned potential PET-MAD, first guess at the structure, which DFT may not use (14 atoms): 13 s on 4 vCPUs (AMD EPYC).", "r²SCAN single point, 7 runs (14 atoms): from 17 s (108 k-points, light settings) to 49 s (300 k-points) on 4 vCPUs (Intel Xeon), summing to 3.9 min.", "r²SCAN single point, 5 runs (spin-polarised, light settings): from 9 s (14 atoms, 108 k-points) to 49 s (28 atoms, 54 k-points) on 16 vCPUs, summing to 2.4 min.", "r²SCAN relaxation (14 atoms, 160 k-points, 6 steps): 11 s on 16 vCPUs (AMD EPYC).", "r²SCAN single point with band energies (14 atoms, 160 k-points, bands at 93 k-points): 29 s on 16 vCPUs (Intel Xeon).", "r²SCAN single point with density of states (14 atoms, 64 k-points, 512-point k-mesh for the density of states): 18 s on 16 vCPUs (Intel Xeon).", "r²SCAN+SOC single point with density of states (14 atoms, 64 k-points, 512-point k-mesh for the density of states): 1.8 min on 16 vCPUs (Intel Xeon).", "Together these used 98 vCPU-minutes."]}}